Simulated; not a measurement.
{"formula": "LiGaRh4O8", "space_group": "F-43m", "property": "band gap under pressure", "method": {"name": "r²SCAN, from cells of slightly less and more volume with the shape and atoms relaxed, at 0 K", "program": "dft", "known_error": "In our tests of r²SCAN on nine mostly stiff crystals without moments, the gap's dE/d ln V was on average 1.0 eV from the measured one and its dE/dP 7 meV per GPa, though a soft crystal's error per GPa can be many times that."}, "notes": ["The remaining notes are on the crystal's structure and ground state.", "In our tests on compounds of Rh, Ir, Pd, Pt or Au with oxygen or a halogen, the gap in r²SCAN was typically 30 to 50% narrower than HSE06's, which may itself be too wide."], "structure": {"cell": {"a": 8.472}, "sites": [["Li", "4a", 0, 0, 0], ["Ga", "4c", 0.25, 0.25, 0.25], ["Rh", "16e", 0.6269, 0.6269, 0.6269], ["O", "16e", 0.3792, 0.3792, 0.3792], ["O", "16e", 0.8637, 0.8637, 0.8637]], "relaxed_in": "r²SCAN", "starting_structure": "a calculated one from the Materials Cloud three-dimensional crystals database, as copied in the data set Massive Atomic Diversity"}, "values": {"gap_slope_with_pressure_meV_per_GPa": 8.5, "gap_slope_with_log_volume_eV": -1.48, "least_direct_gap_slope_with_log_volume_eV": -1.48, "hydrostatic_bulk_modulus_GPa": 175}, "ground_state": {"method": "r²SCAN", "program": "dft", "energy_above_hull_meV_per_atom": 11, "band_gap_eV": 1.22, "magnetic_order": "none"}, "notes_on_the_results": {"notes": ["With 2% less and more volume (steps of 0.02 in ln V), and the shape and atoms relaxed, the pressure changes by +3.65 and −3.33 GPa, which is a bulk modulus of 175 GPa.", "The r²SCAN gap changes by +30 meV when squeezed and by −30 meV when stretched, so dE/d ln V is −1.48 eV and dE/dP is 8.5 meV per GPa.", "The gap stays direct, so the least direct gap has nearly the same slope."]}, "run_times": {"this_property": ["r²SCAN relaxation in a fixed cell, 3 runs (14 atoms, 7×7×7 k-mesh): from 7 s (2 steps) to 14 s (4 steps) on 16 vCPUs (AMD EPYC), summing to 35 s.", "r²SCAN single point with band energies, 3 runs (14 atoms, 4×4×4 k-mesh, bands at 23 k-points): 11 to 12 s each on 4 vCPUs (AMD EPYC), summing to 35 s.", "Together these used 12 vCPU-minutes."]}}